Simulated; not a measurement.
{"formula": "Zn2SiO4", "space_group": "R-3", "property": "relaxed structure and ground state", "method": {"name": "revPBE+D3", "program": "dft", "in_general": "The crystal is relaxed with density functional theory in a plane-wave PAW code, using revPBE+D3, with spin. That is revPBE, a GGA functional, with the D3(BJ) correction for dispersion forces. DFT starts from a learned potential's guess (PET-MAD or PET-OMat) where that lies near the starting structure, and from the starting structure too where the guess goes far. A few collinear magnetic orders are tried wherever a moment survives, and the relaxation keeps the starting symmetry unless such an order lowers it. All this is at 0 K, for perfectly ordered crystals, without zero-point energy, spin–orbit coupling or a Hubbard U."}, "structure": {"cell": {"a": 14.037, "c": 9.368}, "sites": [["Zn", "18f", 0.0184, 0.2099, 0.0843], ["Zn", "18f", 0.0238, 0.2155, 0.4188], ["Si", "18f", 0.0166, 0.212, 0.7503], ["O", "18f", 0.004, 0.3223, 0.7485], ["O", "18f", 0.0778, 0.2059, 0.8963], ["O", "18f", 0.0833, 0.2086, 0.607], ["O", "18f", 0.106, 0.2159, 0.2502]], "relaxed_in": "revPBE+D3", "starting_structure": "a measured one from the Crystallography Open Database", "before_relaxation": {"space_group": "R-3", "cell": {"a": 13.948, "c": 9.315}, "sites": [["Zn", "18f", 0.0174, 0.2091, 0.0846], ["Zn", "18f", 0.0231, 0.215, 0.4186], ["Si", "18f", 0.0161, 0.2116, 0.7506], ["O", "18f", 0.0042, 0.322, 0.751], ["O", "18f", 0.0773, 0.2056, 0.8964], ["O", "18f", 0.0836, 0.2092, 0.6074], ["O", "18f", 0.106, 0.2164, 0.2505]]}}, "values": {"volume_Å3_per_atom": 12.69, "density_g_per_cm3": 4.17, "formation_energy_eV_per_atom": -1.935, "band_gap_eV": 2.97, "least_direct_gap_eV": 2.97, "magnetic_order": "none"}, "measured": ["Measured at an unlisted temperature: a = 13.948 Å and c = 9.315 Å (Klaska et al., Acta Crystallographica B, 1978; COD 9007627). The relaxed volume is 1.9% larger. In the measured cell, the relaxed fractional coordinates put every atom within 0.03 Å of its measured place."], "notes_on_the_results": {"notes": ["Relaxed Zn₂SiO₄: space group R-3, 42 atoms in the primitive cell, 12.69 Å³ per atom, 4.17 g/cm³", "Neighbours: Zn1 and Zn2 have 4 O at 1.95 to 2.00 Å [ZnO₄ tetrahedron, angles 103 to 117°]. Si has 4 O (2 at 1.64 and 2 at 1.65 Å) [SiO₄ tetrahedron]. O1, O2, O3 and O4 have 1 Si at 1.64 to 1.65 Å and 2 Zn at 1.95 to 2.00 Å. The shortest Zn–Si distance is 3.11 Å and Zn–Zn 3.13 Å.", "Formation energy: −1.935 eV per atom, from hcp Zn (space group P6_3/mmc), Si (space group Fd-3m) and O₂ molecules.", "Magnetism: no moments survive from a start with parallel spins.", "Band gap (revPBE+D3): 2.97 eV, direct, at Γ."]}, "run_times": {"this_calculation": ["The learned potential PET-MAD, first guess at the structure, which DFT may not use (42 atoms): 16 s on 4 vCPUs (AMD EPYC).", "revPBE+D3 single point, 2 runs (42 atoms): 6 s (3×3×3 k-mesh, spin-polarised) and 8 s (100 k-points) on 16 vCPUs (AMD EPYC).", "revPBE+D3 relaxation (42 atoms, 3×3×3 k-mesh, 6 steps): 9 s on 16 vCPUs (AMD EPYC).", "revPBE+D3 single point with band energies (42 atoms, 3×3×3 k-mesh, bands at 47 k-points): 15 s on 16 vCPUs (AMD EPYC).", "revPBE+D3 single point with band energies (42 atoms, 3×3×3 k-mesh, bands at 3 k-points): 11 s on 4 vCPUs (AMD EPYC).", "s-dftd3, D3 dispersion energies at several volumes (42 atoms): 1 s on 4 vCPUs (AMD EPYC).", "Together these used 12 vCPU-minutes."]}}